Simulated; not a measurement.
{"formula": "Ba8Ru3N8", "space_group": "C2/m", "property": "relaxed structure and formation energy", "method": {"name": "r²SCAN", "program": "dft", "known_error": "On compounds other than oxides and halides in our tests, it missed measured formation enthalpies by 0.06 eV per atom and volumes by 1.6% on average. Its competing phases and elements may have used any of our builds. Put on one zero, their energies agreed within 0.13 meV per atom in nine of ten, but about one magnetic run in fifty ended in another state."}, "notes": ["A learned potential took the relaxation's first steps, and DFT finished it. No distortion of lower symmetry was looked for, except any that an order of spins or orbitals brings, so the crystal may be unstable against one.", "The hull is built from a list of measured and predicted phases of these elements, in the same method. Most of those were relaxed by a learned potential and then loosely by DFT, which in a few left the potential's cell as it was.", "In our tests the cohesive energies of 22 transition metals missed by 0.4 eV per atom on average, and a compound carries its elements' errors in proportion.", "The states at the Fermi level are averaged over about 0.1 eV.", "A label such as Ba1 counts that element's sites, in the structure's order.", "The formation energy is relative to bcc Ba, hcp Ru and N₂ molecules.", "Our list of phases has no other structure of this formula, so none was compared.", "The calculation leaves out spin–orbit coupling, which is strong on Ru, and can change or remove the moments, and with them the order and any gap.", "r²SCAN can give a metal moments that are too large, or that the real one lacks, and can choose the wrong order."], "values": {"formation_energy_eV_per_atom": -0.635, "energy_above_hull_meV_per_atom": 30, "cohesive_energy_eV_per_atom": 4.5, "band_gap_eV": 0.0, "states_at_fermi_level_per_eV_per_atom": 0.44, "unenhanced_sommerfeld_coefficient_mJ_per_K2_per_mol_of_atoms": 1.03, "density_g_per_cm3": 5.81, "volume_Å3_per_atom": 22.77, "magnetic_order": "antiferromagnetic", "kind_of_order_is_decided_in_this_method": true, "net_moment_μB_per_formula_unit": 0.0, "dimensions_of_bonding": 3, "is_polar": false, "nearest_neighbours_Å": {"Ru–N": 1.81, "Ba–N": 2.72}, "neighbours": {"Ba1": "5 N (4 at 2.72 to 2.90 and 1 at 3.53 Å) [distorted BaN₅ square pyramid]", "Ba2, Ba3 and Ba4": "5 N at 2.82 to 3.00 Å", "Ru1": "2 N at 1.81 Å (180° apart)", "Ru2": "3 N (1 at 1.83, 1 at 1.85 and 1 at 1.88 Å) [RuN₃ trigonal plane]", "N1": "1 Ru at 1.81 Å and 5 Ba (4 at 2.72 to 2.85 and 1 at 3.53 Å)", "N2, N3 and N4": "1 Ru at 1.83 to 1.88 Å and 5 Ba at 2.84 to 3.00 Å"}, "shortest_distances_of_other_pairs_Å": {"Ba–Ru": 3.32, "Ba–Ba": 3.79}, "lowest_mixture_of_other_formulas": [{"formula": "Ba3RuN3", "space_group": "P6_3/m", "share_of_atoms": 0.983, "formation_energy_eV_per_atom": -0.677, "structure_is_from": "the Materials Project"}, {"formula": "Ru", "share_of_atoms": 0.018}], "energy_above_that_mixture_meV_per_atom": 30}, "structure": {"cell": {"a": 20, "b": 5.669, "c": 7.953, "beta": 106.33}, "sites": [["Ba", "4i", 0.1026, 0, 0.4521], ["Ba", "4i", 0.1672, 0, 0.9644], ["Ba", "4i", 0.299, 0, 0.7021], ["Ba", "4i", 0.4746, 0, 0.2356], ["Ru", "2a", 0, 0, 0], ["Ru", "4i", 0.3147, 0, 0.2978], ["N", "4i", 0.0227, 0, 0.7953], ["N", "4i", 0.2273, 0, 0.3338], ["N", "4i", 0.3233, 0, 0.0744], ["N", "4i", 0.3961, 0, 0.4861]], "relaxed_in": "r²SCAN", "before_relaxation": {"source": "a calculated one from the Alexandria database", "space_group": "C2/m", "cell": {"a": 20.171, "b": 5.697, "c": 8.072, "beta": 106.48}, "sites": [["Ba", "4i", 0.1038, 0, 0.4483], ["Ba", "4i", 0.1679, 0, 0.9677], ["Ba", "4i", 0.2979, 0, 0.6995], ["Ba", "4i", 0.4739, 0, 0.2385], ["Ru", "2a", 0, 0, 0], ["Ru", "4i", 0.3145, 0, 0.2996], ["N", "4i", 0.0223, 0, 0.7968], ["N", "4i", 0.2262, 0, 0.3337], ["N", "4i", 0.3231, 0, 0.0778], ["N", "4i", 0.3961, 0, 0.487]]}}, "notes_on_the_results": {"notes": ["Through its 5 N, Ba1 shares edges with 7 Ba, and corners with 6 Ba (Ba–N–Ba 75 to 163°) and 5 Ru. Through their 5 N, Ba2 and Ba3 each share edges with 6 Ba and 1 Ru, and corners with 8 Ba (Ba–N–Ba 75 to 175°) and 3 Ru. Through its 5 N, Ba4 shares edges with 7 Ba and 1 Ru, and corners with 6 Ba (Ba–N–Ba 99 to 172°) and 3 Ru. Through its 2 N, Ru1 shares corners with 10 Ba. Through its 3 N, Ru2 shares edges with 3 Ba, and corners with 9 Ba."]}, "run_times": {"relaxation_and_ground_state": ["The learned potential PET-MAD, first guess at the structure, which DFT may not use (19 atoms): 13 s on 4 vCPUs (Intel Xeon).", "r²SCAN single point (19 atoms, 24 k-points, spin-polarised): 31 s on 4 vCPUs (AMD EPYC).", "r²SCAN single point, 16 runs: from 13 s (19 atoms, 135 k-points, light settings) to 1.9 min (38 atoms, 112 k-points, spin-polarised) on 16 vCPUs (AMD EPYC), summing to 10 min.", "r²SCAN relaxation, 2 runs (spin-polarised): 56 s (19 atoms, 120 k-points, 7 steps) and 2.4 min (38 atoms, 60 k-points, 5 steps) on 16 vCPUs.", "r²SCAN single point with band energies (38 atoms, 112 k-points, bands at 175 k-points, spin-polarised): 5.2 min on 16 vCPUs (AMD EPYC).", "Together these used 5.0 vCPU-hours."]}}